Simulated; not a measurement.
{"formula": "Bi6Ti3RuO18", "space_group": "P1", "property": "magnetic moments under pressure", "method": {"name": "r²SCAN, from cells of slightly less and more volume with the shape and atoms relaxed, at 0 K", "program": "dft", "known_error": "In our tests of r²SCAN on three strongly magnetic metals, the net moment's fall with pressure was within 12% of the measured one in two of them, but three times too small in YFe₂, and in 29 crystals whose d ln m/d ln V was 1 or more, another meta-GGA found no magnetic order in half, and typically differed by a factor of two in the rest."}, "notes": ["The values leave out spin–orbit coupling.", "The remaining notes are on the crystal's structure and ground state.", "Without a U, r²SCAN can turn an insulating oxide or halide with moments into a metal.", "The magnetic orders were compared without spin–orbit coupling, which is strong on Ru, and can change which is lowest.", "r²SCAN can give a metal moments that are too large, or that the real one lacks, and can choose the wrong order."], "caution": "The crystal's structure or ground state is in some doubt; see the notes after the results.", "values": {"log_moment_slope_with_log_volume": -0.43, "hydrostatic_bulk_modulus_GPa": 74.2}, "structure": {"cell": {"a": 5.343, "b": 5.392, "c": 12.88, "alpha": 89.89, "beta": 101.98, "gamma": 90.22}, "sites": [["Bi", "1a", 0, 0, 0], ["Bi", "1a", 0.0694, 0.4859, 0.2073], ["Bi", "1a", 0.2818, 0.4958, 0.6076], ["Bi", "1a", 0.4685, 0.5082, 0.0013], ["Bi", "1a", 0.6073, 0.9983, 0.2054], ["Bi", "1a", 0.7747, 0.0061, 0.6096], ["Ti", "1a", 0.1963, 0.0403, 0.4223], ["Ti", "1a", 0.3633, 0.0483, 0.7762], ["Ti", "1a", 0.868, 0.5512, 0.7774], ["Ru", "1a", 0.6903, 0.5562, 0.4262], ["O", "1a", 0.0459, 0.0834, 0.2821], ["O", "1a", 0.0603, 0.2828, 0.7279], ["O", "1a", 0.1221, 0.7813, 0.7272], ["O", "1a", 0.2744, 0.2668, 0.1001], ["O", "1a", 0.2884, 0.7663, 0.0989], ["O", "1a", 0.3452, 0.0927, 0.5829], ["O", "1a", 0.3855, 0.044, 0.9131], ["O", "1a", 0.3937, 0.3728, 0.4111], ["O", "1a", 0.4822, 0.8611, 0.4094], ["O", "1a", 0.5563, 0.3621, 0.7569], ["O", "1a", 0.6572, 0.8622, 0.7578], ["O", "1a", 0.6908, 0.5903, 0.583], ["O", "1a", 0.69, 0.5585, 0.2824], ["O", "1a", 0.7729, 0.2703, 0.0999], ["O", "1a", 0.7873, 0.7678, 0.1009], ["O", "1a", 0.9176, 0.2953, 0.463], ["O", "1a", 0.9903, 0.7827, 0.4567], ["O", "1a", 0.9795, 0.5517, 0.9142]], "relaxed_in": "r²SCAN", "starting_structure": "a guess, made by putting other elements into another crystal's structure, and relaxing or resizing it with learned potentials"}, "ground_state": {"method": "r²SCAN", "program": "dft", "energy_above_hull_meV_per_atom": 6, "magnetic_order": "ferromagnetic", "kind_of_order_is_decided_in_this_method": false}, "notes_on_the_results": {"notes": ["With 2% less and more volume (steps of 0.02 in ln V), and the shape and atoms relaxed, in the same magnetic order, the pressure changes by +1.61 and −1.36 GPa, which is a bulk modulus of 74.2 GPa. Each 1% of volume changes a by 0.20%, b by 0.30% and c by 0.49%, and the angles too.", "The integral of the spin density's size, which is 0.08 μB per atom, changes by +0.95% when squeezed and by −0.78% when stretched, so d ln m/d ln V is −0.43. The net moment doesn't change.", "The remaining notes are on the crystal's structure and ground state.", "The magnetic order is undecided, since the lowest states are too close to rank with confidence.", "The ground state's Fermi level lies about 1.4 eV below a gap of about 1.0 eV, with 4 holes between them for every 28 atoms."]}, "run_times": {"this_property": ["r²SCAN relaxation in a fixed cell, 11 runs (28 atoms, 252 k-points, spin-polarised): from 5.3 min to 14 min (both of those: 8 steps) on 16 vCPUs (AMD EPYC), summing to 1.8 h."]}}